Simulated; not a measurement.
{"formula": "LiCa2Si3", "space_group": "Pnnm", "property": "relaxed structure and formation energy", "method": {"name": "r²SCAN", "program": "dft", "known_error": "On alloys and other crystals with few anions or none in our tests, it missed measured formation enthalpies by 0.05 eV per atom and volumes by 1.5% on average. Its competing phases and elements may have used one too. Put on one zero, their energies agreed within 0.13 meV per atom in nine of ten, but about one magnetic run in fifty ended in another state."}, "notes": ["A learned potential took the relaxation's first steps, and DFT finished it. No distortion of lower symmetry was looked for, except any that an order of spins or orbitals brings, so the crystal may be unstable against one.", "The hull is built from a list of measured and predicted phases of these elements, in the same method. Most of those were relaxed by a learned potential and then loosely by DFT, which in a few left the potential's cell as it was.", "The states at the Fermi level are averaged over about 0.1 eV.", "A label such as Ca1 counts that element's sites, in the structure's order.", "The formation energy is relative to bcc Li, fcc Ca and diamond Si."], "values": {"formation_energy_eV_per_atom": -0.517, "energy_above_hull_meV_per_atom": 0, "cohesive_energy_eV_per_atom": 3.81, "band_gap_eV": 0.0, "states_at_fermi_level_per_eV_per_atom": 0.17, "unenhanced_sommerfeld_coefficient_mJ_per_K2_per_mol_of_atoms": 0.41, "density_g_per_cm3": 2.21, "volume_Å3_per_atom": 21.5, "magnetic_order": "none", "dimensions_of_bonding": 3, "is_polar": false, "nearest_neighbours_Å": {"Si–Si": 2.33, "Li–Si": 2.68, "Ca–Si": 2.96}, "neighbours": {"Li": "5 Si (2 at 2.68, 1 at 2.74 and 2 at 2.80 Å) and 7 Ca at 3.31 to 3.73 Å", "Ca1": "9 Si at 3.14 to 3.37 Å and 4 Li (1 at 3.31, 1 at 3.71 and 2 at 3.73 Å)", "Ca2": "7 Si at 2.96 to 3.11 Å, 3 Li (2 at 3.31 and 1 at 3.34 Å) and 1 Ca at 3.55 Å", "Si1": "2 Si at 2.41 and 2.43 Å (105° apart), 1 Li at 2.74 Å and 6 Ca (2 at 3.02, 2 at 3.11 and 2 at 3.16 Å)", "Si2": "2 Si at 2.35 and 2.41 Å (117° apart), 2 Li at 2.68 Å and 5 Ca (2 at 3.00, 2 at 3.29 and 1 at 3.37 Å) [1 more Ca at 4.03 Å]", "Si3": "2 Si at 2.33 and 2.35 Å (118° apart), 2 Li at 2.80 Å and 5 Ca (1 at 2.96, 2 at 3.14 and 2 at 3.28 Å)"}, "lowest_mixture_of_other_formulas": [{"formula": "LiCaSi2", "space_group": "Pnma", "share_of_atoms": 0.667, "formation_energy_eV_per_atom": -0.453, "structure_is_from": "the Materials Project"}, {"formula": "CaSi", "space_group": "Cmcm", "share_of_atoms": 0.333, "formation_energy_eV_per_atom": -0.609, "structure_is_from": "the Materials Project"}], "energy_above_that_mixture_meV_per_atom": -11}, "measured": ["Measured at an unlisted temperature: a = 10.500 Å, b = 11.240 Å and c = 4.390 Å (Zeitschrift für Naturforschung B 26, 5, 1971; COD 7222876). The relaxed volume is 0.4% smaller. In the measured cell, the relaxed fractional coordinates put every atom within 0.04 Å of its measured place.", "Measured: volume 21.59 Å³/atom (diffraction)."], "structure": {"cell": {"a": 10.496, "b": 11.23, "c": 4.378}, "sites": [["Li", "4g", 0.1398, 0.2186, 0], ["Ca", "4g", 0.178, 0.9265, 0], ["Ca", "4g", 0.4495, 0.1507, 0], ["Si", "4g", 0.1081, 0.4609, 0], ["Si", "4g", 0.2446, 0.6329, 0], ["Si", "4g", 0.4651, 0.5985, 0]], "relaxed_in": "r²SCAN", "before_relaxation": {"source": "a measured one from the Crystallography Open Database", "space_group": "Pnnm", "cell": {"a": 10.5, "b": 11.24, "c": 4.39}, "sites": [["Li", "4g", 0.136, 0.219, 0], ["Ca", "4g", 0.178, 0.924, 0], ["Ca", "4g", 0.449, 0.151, 0], ["Si", "4g", 0.108, 0.46, 0], ["Si", "4g", 0.242, 0.634, 0], ["Si", "4g", 0.465, 0.6, 0]]}}, "notes_on_the_results": {"notes": ["Learned potentials relaxed some other structures of this formula and put them higher, and DFT didn't calculate them, so one may still be lower. The nearest is in space group Fddd, and is estimated to lie about 25 meV per atom higher.", "The relaxed crystal is itself among the listed phases, one from the Materials Project, and the Materials Project or the COD lists a sample in its space group.", "No moments survive from a start with parallel spins."]}, "run_times": {"relaxation_and_ground_state": ["r²SCAN single point, 2 runs (24 atoms): 15 s (72 k-points, light settings) and 16 s (20 k-points, spin-polarised) on 4 vCPUs (AMD EPYC).", "r²SCAN single point, 2 runs (24 atoms): 15 s (72 k-points, spin-polarised, light settings) and 16 s (192 k-points) on 16 vCPUs (AMD EPYC).", "r²SCAN relaxation (24 atoms, 84 k-points, 5 steps): 16 s on 16 vCPUs (AMD EPYC).", "r²SCAN single point with band energies (24 atoms, 90 k-points, bands at 108 k-points): 24 s on 16 vCPUs (AMD EPYC).", "Together these used 21 vCPU-minutes."]}}